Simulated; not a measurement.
{"formula": "LaNi2Rh3", "space_group": "P6/mmm", "property": "surface energy and work function", "of": {"face": "(1 0 -1 1)", "terminations": ["half a plane of Ni, with Rh at 0.50 Å beneath it as cut", "half a plane of Ni, with LaRh2 at 1.00 Å beneath it as cut"]}, "method": {"name": "r²SCAN on a slab", "program": "dft", "known_error": "In our r²SCAN tests, work functions were 0.2 eV too low on average and up to 0.7 (37 faces of 16 crystals), and five elements' mean surface energies within 21% of measurement; compounds' are untested."}, "notes": ["The slab has no spin, so any moment that Ni would take up at the face is left out.", "The surface stress is rough: in our test on one face of a metal, it went from 0.8 to 1.9 N/m with the mesh and the thickness.", "The cut leaves half of one plane on each side, and a face that ends in a whole plane can have very different values.", "The cut breaks 18.8 La–Rh (3.31 Å), 18.8 Ni–Rh (2.51 Å), 7.8 La–Ni (3.03 Å), 6.3 Rh–Rh (2.63 Å), 4.7 Ni–Ni (3.03 Å) and 3.1 La–La (4.01 Å) bonds per nm², for the two new faces together.", "The slab's two sides differ, so its energy and stress are their means, and any pair of numbers is in the order of the terminations.", "The slab is bare and stoichiometric. A learned potential (PET-OMat) chose its cut and starting positions, from which r²SCAN relaxed it, with its middle held. A reconstruction may have been missed, and no other thickness was tried."], "values": {"mean_surface_energy_J_per_m2": 2.03, "work_function_eV": [4.23, 3.89], "mean_tensile_surface_stress_averaged_over_directions_N_per_m": 2.0, "outer_atoms_move_out_from_slab_middle_A": [{"Ni": -0.17}, {"Ni": -0.26}]}, "structure": {"cell": {"a": 5.257, "c": 4.008}, "sites": [["La", "1a", 0, 0, 0], ["Ni", "2c", "1/3", "2/3", 0], ["Rh", "3g", 0.5, 0, 0.5]], "relaxed_in": "r²SCAN", "starting_structure": "a calculated one from the Materials Project", "slab": {"atoms": 60, "thickness_A": 15.0, "surface_cell": {"a": 6.61, "b": 9.95, "gamma": 75.9}}}, "ground_state": {"method": "r²SCAN", "program": "dft", "energy_above_hull_meV_per_atom": 6, "magnetic_order": "none"}, "notes_on_the_results": {"notes": ["Another cut of this face gives 2.04 J/m², as the mean of its two sides.", "Another cut of this face gives 2.03 J/m²."]}, "run_times": {"this_property": ["The learned potential PET-OMat, first guess at the structure, which DFT may not use (6 atoms): 7 s on 4 vCPUs (AMD EPYC).", "The learned potential PET-OMat, screening and relaxations of candidate slabs, 4 runs (at most 112 atoms): from 45 s (1 face) to 3.8 min (12 faces) on 16 vCPUs (AMD EPYC), summing to 6.6 min.", "r²SCAN relaxation in a fixed cell (18 atoms, 63 k-points, cell with vacuum, 5 steps): 85 s on 4 vCPUs (Intel Xeon 6975P-C).", "r²SCAN relaxation in a fixed cell (30 atoms, 49 k-points, cell with vacuum, 6 steps): 94 s on 16 vCPUs (Intel Xeon).", "r²SCAN single point, 2 runs (cell with vacuum): 85 s (18 atoms, 154 k-points) and 99 s (30 atoms, 121 k-points) on 16 vCPUs.", "r²SCAN single point, 2 runs (6 atoms): 19 s (2,662 k-points) and 72 s (2,310 k-points) on 4 vCPUs.", "r²SCAN relaxation in a fixed cell, 4 runs (cell with vacuum): from 22 s (24 atoms, 49 k-points, 4 steps) to 5.4 min (60 atoms, 24 k-points, 8 steps) on 16 vCPUs, summing to 9.6 min.", "r²SCAN single point, 6 runs: from 28 s (12 atoms, 1,122 k-points) to 5.3 min (60 atoms, 54 k-points, cell with vacuum) on 16 vCPUs, summing to 11 min.", "r²SCAN single point (6 atoms, 2,057 k-points): 9 s on 4 vCPUs (AMD EPYC).", "Together these used 8.8 vCPU-hours.", "These runs were for 6 cuts of its faces together."]}}